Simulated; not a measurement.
{"material": "amorphous Si₈₄Ti₁₆ oxide", "nominal_atomic_percent": {"O": 66.67, "Si": 28.0, "Ti": 5.33}, "how_its_cells_were_made": "The learned potential PET-MAD-S 1.6 cooled 6 melts of about 100 atoms (starting temperature 4100 to 4500 K) at 90 to 98 K/ps, with its pressure corrected to DFT's, to 45% of their starting temperature, and then to 300 K in a few ps. VASP, in r²SCAN+rVV10 without spin, then relaxed each glass's atoms and volume at 0 K. Springs kept the hot anions from pairing. So fast a quench leaves more disorder than a real glass has, and the composition may really crystallise or unmix.", "cell": "Number 6 of 6. One cell's values scatter about the glass's.", "atoms_in_the_cell": {"O": 66, "Si": 28, "Ti": 5}, "structure": {"method": "A learned potential's quench, last relaxed in r²SCAN+rVV10 by our DFT code.", "cubic_cell_side_angstrom": 11.348, "positions_angstrom": {"O": [[10.24, 0.82, 1.69], [3.95, 3.08, 2.94], [1.28, 4.59, 10.03], [2.1, 4.21, 7.38], [6.21, 4.13, 8.59], [1.75, 7.25, 3.37], [6.97, 11.01, 8.13], [6.98, 10.45, 4.44], [6.45, 7.51, 2.14], [1.36, 2.45, 5.55], [10.93, 5.78, 3.89], [5.66, 5.01, 1.98], [1.12, 1.88, 8.5], [6.39, 1.6, 5.75], [0.19, 6.61, 6.3], [1.82, 10.91, 9.12], [8.73, 10.02, 6.35], [9.05, 6.12, 5.75], [5.43, 9.83, 2.38], [2.62, 7.53, 5.87], [8.12, 7.08, 10.07], [1.89, 6.53, 8.29], [9.08, 9.93, 9.13], [4.08, 0.09, 5.77], [1.46, 11.25, 5.89], [5.36, 0.85, 3.33], [10.7, 3.05, 0.3], [10.68, 4.14, 6.0], [11.24, 9.44, 10.43], [2.77, 0.77, 3.57], [10.3, 1.59, 6.69], [4.09, 7.96, 1.13], [7.45, 1.99, 9.18], [3.73, 10.5, 11.21], [4.32, 7.78, 3.76], [7.78, 5.8, 3.5], [3.27, 1.53, 10.06], [4.07, 1.31, 1.15], [4.05, 2.73, 5.89], [5.99, 8.8, 10.31], [6.49, 6.8, 5.54], [3.75, 4.9, 9.32], [9.44, 10.41, 3.54], [2.81, 8.33, 9.91], [5.7, 0.62, 10.39], [7.32, 8.44, 7.99], [6.49, 3.2, 3.59], [9.24, 9.99, 0.68], [8.41, 8.24, 4.41], [5.06, 1.34, 7.94], [1.0, 1.13, 11.19], [6.69, 4.24, 5.93], [1.98, 4.82, 4.29], [2.64, 9.63, 4.27], [8.35, 4.4, 10.02], [4.74, 5.06, 4.42], [10.0, 0.58, 10.47], [5.71, 6.62, 9.11], [0.95, 8.76, 7.6], [7.96, 5.66, 0.91], [4.66, 5.54, 6.98], [1.0, 5.2, 1.74], [8.72, 3.57, 7.6], [8.64, 2.74, 5.07], [7.59, 0.1, 2.08], [10.27, 5.84, 11.07]], "Si": [[6.29, 0.9, 8.9], [4.22, 0.67, 11.04], [3.99, 1.46, 2.74], [2.22, 5.02, 8.78], [7.94, 6.77, 4.79], [10.56, 5.65, 5.47], [6.97, 5.98, 2.11], [8.67, 5.76, 10.82], [2.81, 8.03, 4.32], [5.05, 8.26, 2.39], [1.11, 5.74, 3.28], [5.18, 4.07, 3.2], [7.04, 2.91, 5.07], [10.8, 1.43, 0.27], [9.85, 10.29, 10.52], [2.73, 11.12, 4.88], [1.44, 7.35, 6.97], [6.82, 7.76, 9.38], [8.07, 9.88, 7.86], [9.15, 10.98, 2.01], [5.09, 5.27, 8.53], [7.7, 3.54, 8.84], [5.64, 5.44, 5.71], [1.76, 1.07, 9.74], [4.88, 1.4, 6.33], [9.58, 3.0, 6.36], [8.45, 9.82, 4.73], [6.36, 10.98, 3.04]], "Ti": [[0.74, 1.31, 6.78], [4.23, 8.82, 10.89], [2.54, 3.76, 5.69], [0.21, 4.66, 0.16], [1.33, 9.22, 9.32]]}}, "density": {"method": "The volume that VASP's r²SCAN+rVV10 gave after the learned potential's quench.", "known_error": "It was 4% from the measured density (root mean square) in 45 oxide glasses and dense films.", "g_per_cm3": 2.37}, "thermal_conductivity": {"method": "Calculated by the harmonic theory of Allen and Feldman, in r²SCAN+rVV10 without spin, by our plane-wave PAW DFT code. That relaxed the cell's atoms again at its volume, to 0.003 eV/Å, and found its force constants by perturbation theory, at 500 eV and Γ. They were interpolated to 4×4×4 wavevectors, with the long-ranged forces of the Born charges. A mode's diffusivity sums its couplings to the others by the heat flux, and we gave that sum's delta function a Gaussian's standard deviation of 1.5 meV, which is four spacings of the lower half of the modes. The modes have Bose–Einstein statistics, and the structure is frozen at every temperature. Anharmonicity, the long free paths of sound waves, any electrons' heat and a film's interfaces are left out.", "known_error": "It usually reads low, and it failed its check on films. For about 55 bulk oxide glasses at room temperature, it gave a median 0.8 of the measured value, and 0.65 to 1.1 for eight in ten. About a quarter of those were measured as diffusivities, which we multiplied by our own heat capacities. For 19 oxide and nitride films the median was 0.8 too, but that range was 0.5 to 1.6, and it predicted the changes between one laboratory's films no better than assuming none. In–Zn and In–Ga–Zn oxides read 0.45 to 0.75, and no oxide of Hf or Zr could be checked. Other temperatures are nearly unchecked, and the cold values can be much lower still, as Si₃N₄'s was at 100 K.", "at_300_k_w_per_m_k": 0.931, "along_x_y_and_z_at_300_k_w_per_m_k": [0.89, 0.876, 1.03], "by_temperature_w_per_m_k": {"100 K": 0.485, "150 K": 0.66, "200 K": 0.78, "250 K": 0.866, "300 K": 0.931, "400 K": 1.02, "500 K": 1.08, "600 K": 1.12}}, "dielectric_response": {"method": "Perturbation theory in r²SCAN+rVV10 by our DFT code, on a shifted 2×2×2 mesh, with the ions' part from the harmonic modes at Γ. One soft mode can dominate that part in a cell.", "known_error": "These weren't themselves checked against measurements. In 356 oxide cells both constants were a median 2% above those of a method in VASP, whose static constant erred by about 25% against measured oxides. That one was 1.6 to 1.8 times too high for five of nine films with much La or Zr, and only 0.4 to 0.6 of the four highest measured constants, those of Nb₂O₅, SrTa₂O₆, LaLuO₃ and a bismuth borate.", "electronic_dielectric_constant": 2.4, "static_dielectric_constant": 4.7, "mean_born_charges_e": {"O": -1.72, "Si": 3.36, "Ti": 3.82}}, "run_times": ["r²SCAN+rVV10 relaxation, perturbation theory with a field and Allen–Feldman sums in our DFT code (99 atoms): 546 s on 16 vCPUs (AMD EPYC)."]}